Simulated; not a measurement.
{"formula": "Rb2IrNb3O12", "space_group": "R-3m", "property": "Bader charges", "method": {"name": "r²SCAN, with Bader's analysis of the density", "program": "our DFT code", "known_error": "In our tests on over 100 crystals, our DFT code's and VASP's mean charges of an element differed by 0.01 e in the median, and by about 0.3 e at most, in perchlorates, where our DFT code's match a calculation with all the electrons."}, "notes": ["Sites are numbered by element in the order of the structure's list, and are given only where an element's atoms differ by 0.05 e or more.", "A Bader charge is not an oxidation state: in a salt it's usually smaller, and in an alloy it also counts how the atoms share the space.", "Our own script averages the atoms' charges, and gives any maximum of the density on a bond between two like atoms of a non-metal or metalloid to those atoms.", "Electrons between the atoms, as in an electride, count as an atom's unless the density has a maximum there.", "The values leave out spin–orbit coupling.", "The remaining notes are on the crystal's structure and ground state.", "Without a U, r²SCAN can turn an insulating oxide or halide with moments into a metal.", "The magnetic orders were compared without spin–orbit coupling, which is strong on Ir, and can change which is lowest.", "r²SCAN can give a metal moments that are too large, or that the real one lacks, and can choose the wrong order."], "caution": "The crystal's structure or ground state is in some doubt; see the notes after the results.", "structure": {"cell": {"a": 7.379, "c": 17.891}, "sites": [["Rb", "6c", 0, 0, 0.3826], ["Ir", "3a", 0, 0, 0], ["Nb", "9d", 0.5, 0, 0.5], ["O", "18h", 0.1209, 0.8791, 0.94], ["O", "18h", 0.1254, 0.8746, 0.1884]], "relaxed_in": "r²SCAN", "starting_structure": "a calculated one from the Alexandria database"}, "values": {"mean_charges_e": {"Rb": 0.92, "Ir": 2.51, "Nb": 2.91, "O": -1.09}, "charges_of_unlike_sites_e": {"O1": -1.0, "O2": -1.18}, "mean_basin_volumes_Å3": {"Rb": 30.0, "Ir": 10.0, "Nb": 8.9, "O": 15.2}}, "ground_state": {"method": "r²SCAN", "program": "our DFT code", "energy_above_hull_meV_per_atom": 40, "magnetic_order": "ferromagnetic"}, "notes_on_the_results": {"notes": ["The remaining notes are on the crystal's structure and ground state.", "The Ir ions lie on a symmetry axis and, by a rough count from the net moment, may have their d level partly filled. Uniform strains that split it led to no clearly lower state, but no run started from a Jahn–Teller distortion that alternates from ion to ion. So r²SCAN could have missed a gap that needs such a distortion, or an order of the orbitals or charges.", "The ground state's Fermi level lies about 0.2 eV below a gap of about 0.4 eV, with 1 hole between them for every 18 atoms.", "Spin–orbit coupling takes the ground state's density of states at the Fermi level from 0.32 to 0.16 per eV per atom."]}, "run_times": {"this_property": ["Our DFT code, r²SCAN single point with Bader charges (18 atoms, 8×8×8 k-mesh, spin-polarised): 58 s on 16 vCPUs (Intel Xeon)."]}}